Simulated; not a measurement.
{"formula": "C16H8F6O2", "space_group": "P2_1/c", "property": "relaxed structure and formation energy", "method": {"name": "r²SCAN+rVV10", "program": "dft", "known_error": "On molecular and organic crystals with hydrogen in our tests, none with a Hubbard U, it put 14 formation energies 0.1 eV per atom below their measured enthalpies, and made volumes 5% too small, on average. Its competing phases and elements may have used any of our builds. Put on one zero, their energies agreed within 0.13 meV per atom in nine of ten, but about one magnetic run in fifty ended in another state."}, "notes": ["A learned potential took the relaxation's first steps, and DFT finished it. No distortion of lower symmetry was looked for, except any that an order of spins or orbitals brings, so the crystal may be unstable against one.", "The hull is built from a list of measured and predicted phases of these elements, in the same method. Most of those were relaxed by a learned potential and then loosely by DFT, which in a few left the potential's cell as it was.", "The formation energy leaves out zero-point energy, which matters with so much hydrogen.", "The cohesive energy is relative to free atoms, and not to free molecules.", "An organic compound can lie far above the hull and still keep, since its bonds change only over high barriers.", "The groups are judged by their atoms' distances, and leave out bonds to metals.", "A label such as C1 counts that element's sites, in the structure's order.", "The formation energy is relative to graphite, H₂ molecules, O₂ molecules and F₂ molecules.", "Our list of phases has no other structure of this formula, so none was compared.", "In a crystal of molecules, the gap in r²SCAN+rVV10 was typically 35 to 45% narrower than by G₀W₀ in our tests."], "structure": {"cell": {"a": 13.538, "b": 4.847, "c": 10.651, "beta": 112.31}, "sites": [["C", "4e", 0.0368, 0.0803, 0.0238], ["C", "4e", 0.114, 0.0408, 0.6801], ["C", "4e", 0.1199, 0.2284, 0.5823], ["C", "4e", 0.1949, 0.6505, 0.2395], ["C", "4e", 0.2082, 0.215, 0.5444], ["C", "4e", 0.2813, 0.662, 0.2004], ["C", "4e", 0.2872, 0.0199, 0.6019], ["C", "4e", 0.3814, 0.0071, 0.561], ["H", "4e", 0.0175, 0.6145, 0.2568], ["H", "4e", 0.1887, 0.7068, 0.8148], ["H", "4e", 0.2136, 0.1423, 0.9692], ["H", "4e", 0.3438, 0.6877, 0.746], ["O", "4e", 0.0268, 0.0564, 0.7129], ["F", "4e", 0.3621, 0.1343, 0.4413], ["F", "4e", 0.4091, 0.7449, 0.5478], ["F", "4e", 0.4684, 0.1293, 0.6529]], "relaxed_in": "r²SCAN+rVV10", "before_relaxation": {"source": "a measured one from the Crystallography Open Database", "space_group": "P2_1/c", "cell": {"a": 13.625, "b": 4.904, "c": 11.031, "beta": 112.01}, "sites": [["C", "4e", 0.0351, 0.0798, 0.0236], ["C", "4e", 0.1131, 0.0486, 0.6795], ["C", "4e", 0.1186, 0.2272, 0.5829], ["C", "4e", 0.1933, 0.6397, 0.2388], ["C", "4e", 0.2063, 0.2092, 0.5455], ["C", "4e", 0.2796, 0.6552, 0.2008], ["C", "4e", 0.2851, 0.0194, 0.6033], ["C", "4e", 0.3792, 0.0009, 0.5634], ["H", "4e", 0.0182, 0.586, 0.246], ["H", "4e", 0.1891, 0.7426, 0.805], ["H", "4e", 0.2115, 0.172, 0.9802], ["H", "4e", 0.3344, 0.7165, 0.7409], ["O", "4e", 0.026, 0.0703, 0.7128], ["F", "4e", 0.3611, 0.1235, 0.4483], ["F", "4e", 0.405, 0.7426, 0.5502], ["F", "4e", 0.4654, 0.1182, 0.6503]]}}, "values": {"formation_energy_eV_per_atom": -0.511, "energy_above_hull_meV_per_atom": 293, "cohesive_energy_eV_per_atom": 5.29, "band_gap_eV": 2.44, "gap_is_direct": false, "least_direct_gap_eV": 2.93, "density_g_per_cm3": 1.78, "volume_Å3_per_atom": 10.1, "magnetic_order": "none", "covalent_groups_of_non_metals_per_formula_unit": {"C16H8F6O2": 1}, "dimensions_of_bonding": 0, "is_polar": false, "nearest_neighbours_Å": {"H–O": 0.98, "C–H": 1.08, "C–C": 1.21, "C–F": 1.35, "C–O": 1.35}, "neighbours": {"C1": "2 C at 1.21 and 1.41 Å (178° apart)", "C2": "1 O at 1.35 Å and 2 C at 1.39 and 1.41 Å", "C3 and C7": "3 C at 1.38 to 1.50 Å", "C4, C5 and C6": "1 H at 1.08 to 1.09 Å and 2 C at 1.38 to 1.40 Å (C–C–C 120°)", "C8": "3 F at 1.35 Å and 1 C at 1.50 Å", "H1": "1 O at 0.98 Å, facing 1 O at 1.78 Å (O–H···O 163°)", "H2, H3 and H4": "1 C at 1.08 to 1.09 Å", "O": "1 H at 0.98 Å and 1 C at 1.35 Å", "F1, F2 and F3": "1 C at 1.35 Å"}, "lowest_mixture_of_other_formulas": [{"formula": "C", "share_of_atoms": 0.484}, {"formula": "(H3O)(HF)3F", "space_group": "P-1", "share_of_atoms": 0.344, "formation_energy_eV_per_atom": -1.541, "structure_is_from": "the Materials Project"}, {"formula": "HF", "space_group": "Cmc2_1", "share_of_atoms": 0.125, "formation_energy_eV_per_atom": -1.678, "structure_is_from": "our own calculations"}, {"formula": "CO2", "space_group": "Pa-3", "share_of_atoms": 0.047, "formation_energy_eV_per_atom": -1.384, "structure_is_from": "the Materials Project"}], "energy_above_that_mixture_meV_per_atom": 293}, "measured": ["Measured at 100 K: a = 13.625 Å, b = 4.904 Å, c = 11.031 Å and β = 112.01° (Journal of Organic Chemistry, 2013; COD 4028512). The relaxed volume is 5.4% smaller. In the measured cell, the relaxed fractional coordinates put every atom but H within 0.10 Å of its measured place, and every H within 0.21 Å. A measured place of H is often rough, above all where it was found with X-rays, which hardly see H and put it too near the atom that it is bonded to."], "notes_on_the_results": {"notes": ["Its volume ends 5% smaller than in the measured structure from which it began. The calculation leaves out thermal and zero-point expansion.", "The strongest bonds, judged by their lengths, form separate C₁₆H₈O₂F₆ groups, and the shortest contact between those is H–O at 1.78 Å. Between atoms other than H it is O–O at 2.73 Å.", "No moments survive from a start with parallel spins.", "The band gap is indirect, from the zone-boundary point k = (0, 0.5, 0.5) to the zone-boundary point k = (0.5, 0, 0). The least direct gap lies at the zone-boundary point k = (0.5, 0.5, −0.5). Here k is in the reciprocal axes of the conventional cell."]}, "run_times": {"relaxation_and_ground_state": ["The learned potential PET-MAD, first guess at the structure, which DFT may not use (64 atoms): 22 s on 4 vCPUs (Intel Xeon).", "r²SCAN+rVV10 single point (64 atoms, 16 k-points, spin-polarised): 18 s on 16 vCPUs (Intel Xeon).", "r²SCAN+rVV10 relaxation, 3 runs (64 atoms): from 22 s (18 k-points, 2 steps) to 57 s (16 k-points, 13 steps) on 16 vCPUs (Intel Xeon), summing to 1.9 min.", "r²SCAN+rVV10 single point with band energies, 4 runs (64 atoms, 18 k-points): from 7 s (bands at 6 k-points) to 62 s (bands at 69 k-points) on 16 vCPUs, summing to 1.7 min.", "Together these used 64 vCPU-minutes."]}}